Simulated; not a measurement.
{"step": "Hf(CH3O)(MeCp)2(CH2)* → Hf(CH3O)(MeCp)2* + CH2*", "abbreviations": {"MeCp": "methylcyclopentadienyl, C6H7"}, "face": "HfSi(210)", "about": "Part of a network of reactions for the thermal atomic layer deposition of HfSi on itself. The slab was cut from the crystal at rev-vdW-DF2's lattice (a = 6.878, b = 3.778, c = 5.234 Å), and is 6.0 Å thick, with its lowest 42% of atoms held and Si outermost. In rev-vdW-DF2 it had the lowest surface energy of 39 endings of 9 low-index faces that aren't polar, each in its smallest cell, at chemical potentials midway between those of the film's equilibria with its two neighbouring solids. In rev-vdW-DF2's tests of this slab with Cl, CO and an adatom, a finer k-mesh than the energies' moved an energy of adsorption by up to 0.004 eV (0.2%), a wider cell (where the site was the same) by 0.009 eV (0.5%), and more held layers by 0.07 eV (4.1%), where the percentages are of those energies' mean size.", "method": "Plane-wave PAW DFT in our DFT code. rev-vdW-DF2 made the structures and vibrations, from starts that learned potentials proposed, and r²SCAN+rVV10, optB88-vdW and RPBE are single points on those structures. optB88-vdW is close kin to rev-vdW-DF2, so their agreement shows little, and RPBE has no dispersion, so it binds large fragments too weakly. A star marks what is adsorbed. Each fragment is alone in its cell on a clean face, where a film that grows is crowded and rough. Energies are electronic, with no zero-point energy unless they say so. The slab is Hf48Si48, with its lowest 40 atoms held, in a cell of 2.14 nm² by 25 Å, with a dipole correction. Its k-mesh is 2×2 shifted for structures and 2×2 shifted for energies, which are extrapolated from a Gaussian smearing of 0.2 eV. Each energy had a search for lower electronic states. rev-vdW-DF2's also tested for a magnet, and the other methods have spin only where it found one. Wavenumbers are with the slab held still, so by the reduced mass the stretch of a bond to one of its atoms is too low, by up to about half where that atom is much the lighter. Reactants and products are each at their lowest found, and apart, from runs that aren't among those timed here. Atoms count as bonded within 1.22 times the sum of their covalent radii plus 0.1 Å, and hollows of different stacking aren't told apart.", "search": "The learned potential PET-MAD began 18 scans and 40 guesses with the bonds half made, and refined the lowest, which it also tried at 24 other places. Another learned potential climbed from 32 copies of the lowest tops. DFT tried 2 of the lowest paths, and a lower one may exist. Moves between sites and conformers are taken to be faster than the step. One calculator jumped between all these structures, which is the likely cause of any warning on its trajectory's energy.", "known_errors": ["Against 15 barriers of small molecules on Ru, Rh, Ir and NiAl, derived from measurements (three are those of functionals that match molecular beams, one of them RPBE), the mean absolute error was 0.41 eV (46% of the mean size) in rev-vdW-DF2, 0.50 (55%) in r²SCAN+rVV10, 0.35 (39%) in optB88-vdW and 0.16 (18%) in RPBE. On average rev-vdW-DF2 put the 7 from the gas 0.56 eV (77%) too low, the 5 splittings on the surface 0.29 eV (31%) too low and the 3 recombinations 0.28 eV (22%) too high. In rev-vdW-DF2, 29 differences between them of over 0.2 eV (0.87 on average) were 58% off, and 86% had the right sign. So rev-vdW-DF2 missed our pass mark (0.2 eV and 25%, with differences under 50% off and 85% right in sign). RPBE met it. Trends between faces are barely tested. No measured case had a halogen, a precursor or a large ligand, or was on Mo or a silicide.", "In all 26 whole reactions that were checked against tabulated enthalpies (of metal halides, carbonyls and RuO₄), all four methods put the way from the gaseous precursor to the film too far uphill, by a mean 1.6 to 1.9 eV a molecule (47% to 57% of the mean size). Their spread doesn't show this error, and how it's shared among the steps is unknown.", "A random 162 steps were searched again on PET-MAD alone, about three times as hard and from another seed. In rev-vdW-DF2 its top was over 0.1 eV lower (about 14% of a typical barrier) in 24, and that much higher in 11. Only 10 of the lower ones were converged saddles that lead to the products, and those were at most 0.5 eV lower.", "As a test of the program alone, VASP made r²SCAN+rVV10 single points on the same structures for 1099 steps of smaller fragments without spin. Its barriers differed from our DFT code's by a mean 0.004 eV (0.6% of their mean size), and by at most 0.03."], "outcome": "The top is a saddle that was converged on DFT's forces, with a negative curvature along its mode. DFT relaxations from its two sides gave the structures before and after it. Those could stop at 0.05 eV/Å, so either may be a shelf and no true minimum.", "top_above_the_reactants_eV": {"rev-vdW-DF2": 1.13, "r²SCAN+rVV10": 1.24, "optB88-vdW": 1.16, "RPBE": 1.1, "range": "0.14 eV, 12% of their mean size (0.11 eV without RPBE)"}, "reaction_energy_eV": {"rev-vdW-DF2": -0.08, "r²SCAN+rVV10": -0.08, "optB88-vdW": -0.07, "RPBE": -0.06, "range": "0.02 eV, of values near zero (0.01 eV without RPBE)", "signs": "agree"}, "rates": {"about": "By transition-state theory, at kT/h over the highest in free energy of the top and the two sides, with no tunnelling, diffusion or count of equivalent paths. Where two fragments meet, a constant is per site, and is to be multiplied by both coverages. The adsorbate's atoms vibrate harmonically on a rigid slab, with imaginary modes and those under 50 cm⁻¹ raised to that, which understates the entropy of what is loosely bound.", "°C": [200, 300, 400], "forward": {"rev-vdW-DF2_zero_point_change_to_the_top_eV": -0.07, "rev-vdW-DF2_prefactor_over_the_top_at_300_°C_per_s": "9.3e+12", "log10_rate_constant_per_s": {"rev-vdW-DF2": [1.7, 3.7, 5.1], "r²SCAN+rVV10": [0.5, 2.7, 4.3], "optB88-vdW": [1.3, 3.4, 4.9], "RPBE": [2.0, 4.0, 5.4], "range": [1.5, 1.3, 1.1], "range_without_RPBE": [1.2, 1.0, 0.8]}}, "backward": {"rev-vdW-DF2_zero_point_change_to_the_top_eV": -0.03, "rev-vdW-DF2_prefactor_over_the_top_at_300_°C_per_s": "7.0e+12", "log10_rate_constant_per_s": {"rev-vdW-DF2": [0.2, 2.4, 4.0], "r²SCAN+rVV10": [-1.0, 1.4, 3.2], "optB88-vdW": [0.0, 2.3, 3.9], "RPBE": [0.7, 2.9, 4.4], "range": [1.7, 1.5, 1.2], "range_without_RPBE": [1.2, 1.0, 0.8]}}}, "in_rev-vdW-DF2": {"apart": {"Hf(CH3O)(MeCp)2(CH2)*": "Hf to 1 Hf and 1 Si; C to 2 Hf and 1 Si; H to 1 Hf; O to 1 Hf", "Hf(CH3O)(MeCp)2*": "Hf to 1 Hf and 1 Si; O to 1 Hf", "CH2*": "C to 2 Hf and 1 Si"}, "along_the_path": {"before": {"eV_against_the_top_on_the_structures_mesh": -1.04, "parting_Hf1–C2_Å": 2.46, "bonded": "Hf to 1 Hf and 1 Si; C to 2 Hf and 1 Si; H to 1 Hf (×2); O to 1 Hf"}, "top": {"eV_against_the_top_on_the_structures_mesh": 0.0, "parting_Hf1–C2_Å": 3.85, "bonded": "Hf to 1 Hf and 1 Si; C to 2 Hf; H to 1 Hf; O to 1 Hf"}, "after": {"eV_against_the_top_on_the_structures_mesh": -0.44, "parting_Hf1–C2_Å": 4.51, "bonded": "Hf to 1 Hf and 1 Si; C to 2 Hf and 1 Si; H to 1 Hf; O to 1 Hf"}}, "at_the_top": {"bonds_to_the_slab_Å": {"Hf1–Si(s)": [2.76], "Hf1–Hf(s)": [3.47], "C2–Hf(s)": [2.22, 2.28], "H3–Hf(s)": [2.29], "O35–Hf(s)": [2.18]}, "own_bonds_Å": {"Hf1–C9": 2.59, "C5–C9": 1.5, "Hf1–C10": 2.52, "C9–C10": 1.42, "Hf1–C12": 2.48, "C10–C12": 1.43, "Hf1–C14": 2.5, "C12–C14": 1.41, "Hf1–C16": 2.52, "C9–C16": 1.42, "C14–C16": 1.42, "Hf1–C22": 2.56, "C18–C22": 1.5, "Hf1–C23": 2.55, "C22–C23": 1.42, "Hf1–C25": 2.53, "C23–C25": 1.43, "Hf1–C27": 2.48, "C25–C27": 1.41, "Hf1–C29": 2.47, "C22–C29": 1.42, "C27–C29": 1.43, "Hf1–O35": 2.1, "C31–O35": 1.44}, "bader_charge_e": -0.65, "bader_charges_e": {"Hf1": 1.95, "C2": -0.84, "C5": 0.04, "C9": -0.1, "C10": -0.18, "C12": -0.18, "C14": -0.15, "C16": -0.17, "C18": 0.03, "C22": -0.1, "C23": -0.19, "C25": -0.15, "C27": -0.16, "C29": -0.18, "C31": 0.47, "O35": -1.21}, "work_function_eV": {"clean": 4.4, "with_it": 3.38}, "d_band_centre_of_the_bonded_atoms_when_clean_eV": 1.4, "largest_move_of_a_slab_atom_Å": 0.22, "wavenumbers_cm-1": "226i 38 45 48 65 77 80 92 117 135 151 163 172 193 204 223 237 254 266 276 278 287 295 297 327 329 333 338 346 430 433 472 587 596 597 604 618 624 634 774 781 783 790 829 830 843 847 873 883 930 934 962 970 989 990 1008 1016 1025 1028 1041 1062 1065 1123 1140 1200 1220 1224 1232 1319 1343 1354 1364 1368 1382 1385 1390 1393 1413 1416 1424 1434 1436 1446 1455 1475 1482 2838 2900 2906 2936 2944 2953 2979 2985 2992 2995 3018 3028 3060 3106 3108 3119 3128 3131 3158", "structure_Å": "Hf1 0.00 0.00 2.71; C2 -0.19 -3.38 0.87; H3 0.80 -3.40 1.38; H4 -0.90 -3.77 1.63; C5 0.87 -0.85 6.22; H6 0.51 0.11 6.62; H7 1.72 -1.16 6.85; H8 0.08 -1.60 6.35; C9 1.33 -0.73 4.80; C10 1.40 -1.76 3.84; H11 1.00 -2.77 3.96; C12 2.12 -1.28 2.71; H13 2.38 -1.86 1.82; C14 2.48 0.06 2.96; H15 3.02 0.71 2.28; C16 1.96 0.42 4.24; H17 2.09 1.37 4.74; C18 -2.37 2.68 3.37; H19 -3.45 2.90 3.41; H20 -1.99 3.12 2.43; H21 -1.89 3.19 4.22; C22 -2.15 1.20 3.42; C23 -2.52 0.26 2.43; H24 -3.09 0.52 1.52; C25 -2.29 -1.06 2.92; H26 -2.56 -1.98 2.41; C27 -1.73 -0.94 4.21; H28 -1.46 -1.76 4.86; C29 -1.62 0.46 4.51; H30 -1.27 0.89 5.45; C31 0.80 3.04 2.75; H32 1.89 3.14 2.77; H33 0.41 2.91 3.77; H34 0.37 3.95 2.31; O35 0.43 1.91 1.94; Hf(s) 0.66 1.74 -0.22; Si(s) -0.21 -0.84 0.09; Hf(s) 1.30 -3.26 -0.85; Hf(s) -1.92 -2.91 -0.43"}}, "notes": ["Whatever has over nine atoms other than H is in a wider cell than the rest. Each energy is taken against its own cell's clean slab."], "run_times": ["a search for a fragment's poses with the learned potential PET-MAD (131 atoms): 1,692 s on 16 vCPUs (AMD EPYC).", "a search for a step's saddles with the learned potential PET-MAD (131 atoms): 2,130 s on 16 vCPUs (Intel Xeon).", "rev-vdW-DF2 search for a saddle and its ends in our DFT code, with the learned potential PET-MAD choosing the steps (131 atoms): 3,922 s on 16 vCPUs (Intel Xeon).", "rev-vdW-DF2 relaxation of a slab in our DFT code (96 atoms): 89 s on 16 vCPUs (AMD EPYC).", "rev-vdW-DF2 single point on a slab in our DFT code, with a search for lower electronic states, 3 runs (96 to 131 atoms): 130 to 563 s each on 16 vCPUs (AMD EPYC, Intel Xeon).", "r²SCAN+rVV10 single point on a slab in our DFT code, with a search for lower electronic states, 2 runs (96 to 131 atoms): 320 to 327 s each on 16 vCPUs (AMD EPYC, Intel Xeon).", "optB88-vdW single point on a slab in our DFT code, with a search for lower electronic states, 2 runs (96 to 131 atoms): 115 to 138 s each on 16 vCPUs (AMD EPYC, Intel Xeon).", "RPBE single point on a slab in our DFT code, with a search for lower electronic states, 2 runs (96 to 131 atoms): 66 to 76 s each on 16 vCPUs (AMD EPYC).", "searches for saddles and their ends with a learned potential, and not DFT (131 atoms): 30 s on one shared H100.", "rev-vdW-DF2 force constants of an adsorbate by finite differences in our DFT code, 6 runs (131 atoms): 2,117 to 3,326 s each on 16 vCPUs (AMD EPYC, Intel Xeon)."]}